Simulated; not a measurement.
{"step": "CH3CH2CHC* → CH3CHCHC* + H*", "face": "IrAl(110)", "about": "Part of a network of reactions for the thermal atomic layer deposition of IrAl on itself. The slab was cut from the crystal at rev-vdW-DF2's lattice (a = 3.006 Å), and is 6.5 Å thick, with its lowest 50% of atoms held and Al and Ir outermost. In rev-vdW-DF2 it had the lowest surface energy, by only 1 to 3%, of 8 endings of 5 low-index faces that aren't polar, each in its smallest cell, at chemical potentials midway between those of the film's equilibria with its two neighbouring solids. In rev-vdW-DF2's tests of this slab with Cl, CO and an adatom, a finer k-mesh than the energies' moved an energy of adsorption by up to 0.04 eV (2.2%), a wider cell (where the site was the same) by 0.02 eV (1.0%), and more held layers by 0.08 eV (4.1%), where the percentages are of those energies' mean size.", "method": "Plane-wave PAW DFT in our DFT code. rev-vdW-DF2 made the structures and vibrations, from starts that learned potentials proposed, and r²SCAN+rVV10, optB88-vdW and RPBE are single points on those structures. optB88-vdW is close kin to rev-vdW-DF2, so their agreement shows little, and RPBE has no dispersion, so it binds large fragments too weakly. A star marks what is adsorbed. Each fragment is alone in its cell on a clean face, where a film that grows is crowded and rough. Energies are electronic, with no zero-point energy unless they say so. The slab is Al32Ir32, with its lowest 32 atoms held, in a cell of 1.02 nm² by 25 Å, with a dipole correction. Its k-mesh is 2×2 shifted for structures and 3×3 for energies, which are extrapolated from a Gaussian smearing of 0.2 eV. Each energy had a search for lower electronic states. rev-vdW-DF2's also tested for a magnet, and the other methods have spin only where it found one. Wavenumbers are with the slab held still, so by the reduced mass the stretch of a bond to one of its atoms is too low, by up to about half where that atom is much the lighter. Reactants and products are each at their lowest found, and apart, from runs that aren't among those timed here. Atoms count as bonded within 1.22 times the sum of their covalent radii plus 0.1 Å, and hollows of different stacking aren't told apart.", "search": "The learned potential PET-MAD began 18 scans and 40 guesses with the bonds half made, and refined the lowest, which it also tried at 24 other places. Another learned potential climbed from 32 copies of the lowest tops. DFT tried 2 of the lowest paths, and a lower one may exist. Moves between sites and conformers are taken to be faster than the step. One calculator jumped between all these structures, which is the likely cause of any warning on its trajectory's energy.", "known_errors": ["Against 15 barriers of small molecules on Ru, Rh, Ir and NiAl, derived from measurements (three are those of functionals that match molecular beams, one of them RPBE), the mean absolute error was 0.41 eV (46% of the mean size) in rev-vdW-DF2, 0.50 (55%) in r²SCAN+rVV10, 0.35 (39%) in optB88-vdW and 0.16 (18%) in RPBE. On average rev-vdW-DF2 put the 7 from the gas 0.56 eV (77%) too low, the 5 splittings on the surface 0.29 eV (31%) too low and the 3 recombinations 0.28 eV (22%) too high. In rev-vdW-DF2, 29 differences between them of over 0.2 eV (0.87 on average) were 58% off, and 86% had the right sign. So rev-vdW-DF2 missed our pass mark (0.2 eV and 25%, with differences under 50% off and 85% right in sign). RPBE met it. Trends between faces are barely tested. No measured case had a halogen, a precursor or a large ligand, or was on Mo or a silicide.", "A random 162 steps were searched again on PET-MAD alone, about three times as hard and from another seed. In rev-vdW-DF2 its top was over 0.1 eV lower (about 14% of a typical barrier) in 24, and that much higher in 11. Only 10 of the lower ones were converged saddles that lead to the products, and those were at most 0.5 eV lower.", "As a test of the program alone, VASP made r²SCAN+rVV10 single points on the same structures for 1099 steps of smaller fragments without spin. Its barriers differed from our DFT code's by a mean 0.004 eV (0.6% of their mean size), and by at most 0.03."], "outcome": "The top is a saddle that was converged on DFT's forces, with a negative curvature along its mode. DFT relaxations from its two sides gave the structures before and after it. Those could stop at 0.05 eV/Å, so either may be a shelf and no true minimum.", "top_above_the_reactants_eV": {"rev-vdW-DF2": 0.63, "r²SCAN+rVV10": 0.6, "optB88-vdW": 0.72, "RPBE": 0.78, "range": "0.18 eV, 26% of their mean size (0.12 eV without RPBE)"}, "reaction_energy_eV": {"rev-vdW-DF2": 0.07, "r²SCAN+rVV10": -0.05, "optB88-vdW": 0.16, "RPBE": 0.43, "range": "0.48 eV, 270% of their mean size (0.21 eV without RPBE)", "signs": "differ"}, "rates": {"about": "By transition-state theory, at kT/h over the highest in free energy of the top and the two sides, with no tunnelling, diffusion or count of equivalent paths. Where two fragments meet, a constant is per site, and is to be multiplied by both coverages. The adsorbate's atoms vibrate harmonically on a rigid slab, with imaginary modes and those under 50 cm⁻¹ raised to that, which understates the entropy of what is loosely bound.", "°C": [200, 300, 400], "forward": {"rev-vdW-DF2_zero_point_change_to_the_top_eV": -0.18, "rev-vdW-DF2_prefactor_over_the_top_at_300_°C_per_s": "1.7e+12", "log10_rate_constant_per_s": {"rev-vdW-DF2": [7.3, 8.2, 8.9], "r²SCAN+rVV10": [7.7, 8.5, 9.1], "optB88-vdW": [6.5, 7.5, 8.3], "RPBE": [5.8, 7.0, 7.8], "range": [1.9, 1.5, 1.3], "range_without_RPBE": [1.2, 1.0, 0.8]}}, "backward": {"rev-vdW-DF2_zero_point_change_to_the_top_eV": -0.06, "rev-vdW-DF2_prefactor_over_the_top_at_300_°C_per_s": "5.2e+12", "log10_rate_constant_per_s": {"rev-vdW-DF2": [7.3, 8.3, 9.0], "r²SCAN+rVV10": [6.4, 7.5, 8.3], "optB88-vdW": [7.4, 8.4, 9.0], "RPBE": [9.6, 10.1, 10.6], "range": [3.2, 2.6, 2.3], "range_without_RPBE": [1.0, 0.9, 0.7]}}}, "in_rev-vdW-DF2": {"apart": {"CH3CH2CHC*": "C to 1 Al and 2 Ir", "CH3CHCHC*": "C to 1 Al and 2 Ir; C to 1 Ir (×2)", "H*": "H to 1 Ir"}, "along_the_path": {"before": {"eV_against_the_top_on_the_structures_mesh": -0.6, "parting_C4–H6_Å": 1.11, "bonded": "C to 1 Al and 2 Ir"}, "top": {"eV_against_the_top_on_the_structures_mesh": 0.0, "parting_C4–H6_Å": 1.58, "bonded": "C to 1 Al and 2 Ir; C to 1 Al; H to 1 Ir"}, "after": {"eV_against_the_top_on_the_structures_mesh": -0.53, "parting_C4–H6_Å": 3.74, "bonded": "C to 1 Al and 2 Ir; H to 1 Ir"}}, "at_the_top": {"bonds_to_the_slab_Å": {"C1–Ir(s)": [2.03, 2.07], "C1–Al(s)": [2.13], "C2–Al(s)": [2.41], "H6–Ir(s)": [1.78]}, "own_bonds_Å": {"C1–C2": 1.4, "C2–C4": 1.43, "C4–C7": 1.5}, "bader_charge_e": -0.69, "bader_charges_e": {"C1": -0.63, "C2": -0.12, "C4": -0.03, "C7": 0.04}, "work_function_eV": {"clean": 5.22, "with_it": 4.5}, "d_band_centre_of_the_bonded_atoms_when_clean_eV": -1.69, "largest_move_of_a_slab_atom_Å": 0.27, "wavenumbers_cm-1": "712i 68 136 193 227 233 296 383 463 505 611 735 800 865 919 969 1086 1133 1193 1243 1284 1354 1413 1433 1440 2926 2990 2995 3002 3033", "structure_Å": "C1 0.00 0.00 1.19; C2 0.82 -0.57 2.17; H3 1.64 0.04 2.57; C4 0.79 -1.94 2.58; H5 -0.17 -2.45 2.46; H6 1.44 -2.70 1.37; C7 1.66 -2.41 3.71; H8 1.73 -3.51 3.73; H9 2.68 -2.00 3.62; H10 1.24 -2.08 4.67; Al(s) 1.40 -0.87 -0.15; Ir(s) 0.23 1.59 -0.11; Ir(s) -1.36 -0.73 -0.13; Ir(s) 2.07 -3.31 -0.18"}}, "run_times": ["a search for a fragment's poses with the learned potential PET-MAD (74 atoms): 294 s on 16 vCPUs (AMD EPYC).", "a search for a step's saddles with the learned potential PET-MAD (74 atoms): 996 s on 16 vCPUs (AMD EPYC).", "rev-vdW-DF2 search for a saddle and its ends in our DFT code, with the learned potential PET-MAD choosing the steps (74 atoms): 641 s on 16 vCPUs (AMD EPYC).", "rev-vdW-DF2 relaxation of a slab in our DFT code (64 atoms): 18 s on 16 vCPUs (AMD EPYC).", "rev-vdW-DF2 single point on a slab in our DFT code, with a search for lower electronic states, 3 runs (64 to 74 atoms): 13 to 321 s each on 16 vCPUs (AMD EPYC, Intel Xeon).", "r²SCAN+rVV10 single point on a slab in our DFT code, with a search for lower electronic states, 2 runs (64 to 74 atoms): 79 to 146 s each on 16 vCPUs (AMD EPYC).", "optB88-vdW single point on a slab in our DFT code, with a search for lower electronic states, 2 runs (64 to 74 atoms): 30 to 103 s each on 16 vCPUs (AMD EPYC, Intel Xeon).", "RPBE single point on a slab in our DFT code, with a search for lower electronic states, 2 runs (64 to 74 atoms): 19 to 52 s each on 16 vCPUs (AMD EPYC, Intel Xeon).", "searches for saddles and their ends with a learned potential, and not DFT (74 atoms): 6 s on one shared H100.", "rev-vdW-DF2 force constants of an adsorbate by finite differences in our DFT code, 2 runs (74 atoms): 319 to 338 s each on 16 vCPUs (AMD EPYC)."]}